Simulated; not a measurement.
{"formula": "MgPt2Sn2", "space_group": "Pmmn", "property": "relaxed structure and formation energy", "method": {"name": "r²SCAN", "program": "our DFT code", "known_error": "On alloys and other crystals with few anions or none in our tests, it missed measured formation enthalpies by 0.05 eV per atom and volumes by 1.5% on average. Its competing phases and elements may have used any of our builds. Put on one zero, their energies agreed within 0.13 meV per atom in nine of ten, but about one magnetic run in fifty ended in another state."}, "notes": ["A learned potential took the relaxation's first steps, and DFT finished it. No distortion of lower symmetry was looked for, except any that an order of spins or orbitals brings, so the crystal may be unstable against one.", "The values with spin–orbit coupling rest on a further run, with no atom moved. All the others leave it out. In our tests on six compounds, our DFT code and VASP differed by 0.01 eV per atom on average in the coupling's effect on the formation energy.", "The hull is built from a list of measured and predicted phases of these elements, in the same method. Most of those were relaxed by a learned potential and then loosely by DFT, which in a few left the potential's cell as it was.", "In our tests the cohesive energies of 22 transition metals missed by 0.4 eV per atom on average, and a compound carries its elements' errors in proportion.", "The states at the Fermi level are averaged over about 0.1 eV.", "A label such as Pt1 counts that element's sites, in the structure's order.", "The formation energy is relative to hcp Mg, fcc Pt and grey Sn.", "Our list of phases has no other structure of this formula, so none was compared.", "r²SCAN puts grey tin, the reference for Sn, about 0.1 eV per atom too far below white tin, the metal (against the real difference in Mehl et al., arXiv:2010.07168). So a metal's formation energy can be about 0.1 eV too high for each Sn atom, as our fit to measured intermetallics also finds, with a wide scatter. That changes its energy above the hull only where elemental Sn is a competing phase."], "structure": {"origin_choice": 2, "cell": {"a": 4.472, "b": 4.603, "c": 9.591}, "sites": [["Mg", "2a", 0.25, 0.25, 0.1725], ["Pt", "2b", 0.25, 0.75, 0.3363], ["Pt", "2b", 0.25, 0.75, 0.9903], ["Sn", "2a", 0.25, 0.25, 0.492], ["Sn", "2a", 0.25, 0.25, 0.831]], "relaxed_in": "r²SCAN", "before_relaxation": {"source": "a calculated one from the Alexandria database", "space_group": "Pmmn", "origin_choice": 2, "cell": {"a": 4.512, "b": 4.625, "c": 9.728}, "sites": [["Mg", "2a", 0.25, 0.25, 0.1717], ["Pt", "2b", 0.25, 0.75, 0.3346], ["Pt", "2b", 0.25, 0.75, 0.9907], ["Sn", "2a", 0.25, 0.25, 0.4919], ["Sn", "2a", 0.25, 0.25, 0.8305]]}}, "values": {"formation_energy_eV_per_atom": -0.63, "energy_above_hull_meV_per_atom": 52, "cohesive_energy_eV_per_atom": 4.55, "band_gap_eV": 0.0, "states_at_fermi_level_per_eV_per_atom": 0.29, "unenhanced_sommerfeld_coefficient_mJ_per_K2_per_mol_of_atoms": 0.68, "density_g_per_cm3": 10.96, "volume_Å3_per_atom": 19.75, "magnetic_order": "none", "formation_energy_with_spin_orbit_eV_per_atom": -0.596, "band_gap_with_spin_orbit_eV": 0.0, "states_at_fermi_level_with_spin_orbit_per_eV_per_atom": 0.29, "dimensions_of_bonding": 3, "is_polar": false, "nearest_neighbours_Å": {"Mg–Pt": 2.73, "Pt–Sn": 2.74}, "neighbours": {"Mg": "6 Pt (2 at 2.73, 2 at 2.79 and 2 at 2.89 Å) and 6 Sn (1 at 3.06, 4 at 3.21 and 1 at 3.28 Å)", "Pt1": "6 Sn (2 at 2.74, 2 at 2.75 and 2 at 2.78 Å) and 2 Mg at 2.79 Å", "Pt2": "4 Mg (2 at 2.73 and 2 at 2.89 Å), 4 Sn (2 at 2.76 and 2 at 2.82 Å) and 4 Pt at 3.21 Å", "Sn1": "4 Pt (2 at 2.74 and 2 at 2.78 Å), 1 Mg at 3.06 Å and 5 Sn (4 at 3.21 and 1 at 3.25 Å)", "Sn2": "6 Pt (2 at 2.75, 2 at 2.76 and 2 at 2.82 Å), 5 Mg (4 at 3.21 and 1 at 3.28 Å) and 1 Sn at 3.25 Å"}, "lowest_mixture_of_other_formulas": [{"formula": "MgPtSn", "space_group": "F-43m", "share_of_atoms": 0.6, "formation_energy_eV_per_atom": -0.731, "structure_is_from": "OQMD"}, {"formula": "PtSn", "space_group": "P6_3/mmc", "share_of_atoms": 0.4, "formation_energy_eV_per_atom": -0.607, "structure_is_from": "the Materials Project"}], "energy_above_that_mixture_meV_per_atom": 52}, "notes_on_the_results": {"notes": ["The relaxed crystal is itself among the listed phases, one from Alexandria.", "No lower state came from starting with parallel or opposed spins.", "Its electrons could fill whole bands, but these overlap the next by at least 1.87 eV."]}, "run_times": {"relaxation_and_ground_state": ["The learned potential PET-MAD, first guess at the structure, which DFT may not use (10 atoms): 16 s on 4 vCPUs (AMD EPYC).", "Our DFT code, r²SCAN single point, 10 runs (10 atoms): from 9 s (180 k-points, light settings) to 33 s (168 k-points, spin-polarised, light settings) on 4 vCPUs (AMD EPYC), summing to 3.2 min.", "Our DFT code, r²SCAN single point, 4 runs (20 atoms, spin-polarised, light settings): from 15 s (80 k-points) to 22 s (90 k-points) on 16 vCPUs (AMD EPYC), summing to 70 s.", "Our DFT code, r²SCAN relaxation, 2 runs (10 atoms): 16 s (196 k-points, 5 steps) and 25 s (448 k-points, 4 steps) on 16 vCPUs (AMD EPYC).", "Our DFT code, r²SCAN single point with band energies (10 atoms, 216 k-points, bands at 203 k-points): 14 s on 16 vCPUs (AMD EPYC).", "Our DFT code, r²SCAN single point with density of states (10 atoms, 147 k-points, 1,176-point k-mesh for the density of states): 8 s on 16 vCPUs (AMD EPYC).", "Our DFT code, r²SCAN+SOC single point with density of states (10 atoms, 147 k-points, 1,176-point k-mesh for the density of states): 46 s on 16 vCPUs (AMD EPYC).", "Together these used 62 vCPU-minutes."]}}